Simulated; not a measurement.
{"material": "amorphous As₃₄S₃₄Se₃₂", "family": "infrared chalcogenide glasses", "design": {"base": "Se", "second": "S", "second_percent": 34, "third": "As", "third_percent": 34, "fourth": null, "fourth_percent": 0}, "nominal_atomic_percent": {"As": 34.0, "S": 34.0, "Se": 32.0}, "method": "One cell of this glass, which learned potentials quenched from the melt and DFT then relaxed. One cell's values scatter about the glass's. The melts were cooled under a load, which was chosen to bring six trial glasses near their measured densities. So fast a quench leaves more disorder than a real glass has, and the composition may really crystallise or unmix. VASP then calculated the cells in r²SCAN+rVV10 at one k-point, without spin. A cell counts as relaxed if no force is over 0.15 eV/Å. A learned potential proposes how the ions follow a strain or a field, and directions in which it slides are pinned. That can leave one cell's modulus a fifth too high. The moduli are Voigt's averages, an upper bound. Neighbours are counted within 0.4 Å of the sum of their covalent radii but not across four-membered rings, and their means are over the atoms. The mean bond length averages each kind of bond's median. The formation energy is from the elements' crystals and molecules, whose runs had their own cutoff and k-meshes, with no correction. The electrons' responses are plain r²SCAN's. The spectrum is of independent electrons on a finer mesh, with the empty bands raised by HSE06's shift. Tauc's line is fitted where α is 100,000 to 400,000 per cm. The index is at 1550 nm, from that spectrum alone. The index leaves out the defects' absorption, below the Tauc gap or under 0.25 eV in r²SCAN. A nearly gapless cell's index can be a fifth from the others'.", "check_against_measurements": {"summary": "Against measurements on chalcogenide films and glasses, this method's mean error, and its root-mean-square error in a change, were: density 3% low and 4% (32 cases, and 1 with no value); Young's modulus 14% low and 20% (32 cases); index 7% high and 11% (18 cases); dielectric constant κ 4% high and 24% (8 cases, and 2 with no value); Tauc gap 22% low and 29% (27 cases). Over amorphous materials of all sorts, they were 1% high and 2% for 50 bond lengths, and 1% high and 13% for 53 coordination numbers. Between like materials the Tauc gap did no better than predicting no change. There were too few cases to judge dielectric constant κ. No formation energy or thermal conductivity was compared.", "properties": {"density": {"bar": "met", "least_change_taken_as_resolved": "10%"}, "Young's modulus": {"bar": "missed, with an error in a change of 20%, against a bar of 13% and 44% for predicting no change", "least_change_taken_as_resolved": "22%"}, "refractive index": {"bar": "missed, with an error in a change of 11%, against a bar of 3.5% and 22% for predicting no change", "least_change_taken_as_resolved": "13%"}, "mean bond length": {"bar": "missed, with an error in a change of 2.7% among films, against a bar of 2% and 22% for predicting no change", "least_change_taken_as_resolved": "4%"}, "mean coordination number": {"bar": "missed, with an error in a change of 13% (15% among films), against a bar of 10% and 69% for predicting no change", "least_change_taken_as_resolved": "17%"}}, "failed": {"Tauc gap, between like materials": "an error in a change of 29%, against a bar of 9% and 24% for predicting no change"}}, "atoms_in_the_cell": {"As": 34, "S": 34, "Se": 32}, "density_g_per_cm3": 3.64, "youngs_modulus_gpa": 13.74, "mean_coordination": 2.36, "mean_bond_length_angstrom": 2.332, "formation_energy_ev_per_atom": -0.039, "static_dielectric_constant": 10.641, "refractive_index": 2.575, "tauc_gap_ev": 1.786, "bulk_modulus_gpa": 12.958, "shear_modulus_gpa": 5.192, "electronic_dielectric_constant": 6.451, "hse06_gap_between_levels_at_gamma_ev": 1.941, "failures": [], "structure_from_the_learned_potential": {"cubic_cell_side_angstrom": 14.038, "positions_angstrom": {"As": [[1.064, 9.432, 10.426], [8.876, 2.855, 11.484], [7.521, 2.932, 8.21], [11.973, 12.537, 1.019], [10.603, 0.125, 9.551], [9.939, 4.905, 2.899], [5.475, 12.216, 8.875], [3.206, 7.973, 6.924], [2.277, 2.278, 2.408], [3.653, 6.285, 3.82], [12.752, 9.842, 6.536], [11.013, 1.684, 2.269], [4.35, 1.354, 7.151], [9.335, 10.541, 8.602], [13.856, 0.567, 4.052], [13.499, 6.213, 10.397], [6.064, 8.041, 2.419], [7.363, 7.839, 9.861], [1.288, 11.7, 1.443], [12.2, 11.717, 11.14], [11.17, 6.93, 7.89], [3.836, 6.31, 9.479], [10.633, 12.143, 5.781], [5.71, 2.048, 3.328], [1.677, 12.398, 8.89], [6.839, 12.766, 1.836], [8.378, 10.063, 12.056], [11.551, 1.189, 6.541], [4.549, 2.511, 11.545], [9.453, 8.291, 2.989], [4.683, 10.636, 0.667], [12.68, 5.309, 5.008], [13.237, 8.591, 3.488], [8.528, 1.827, 5.224]], "S": [[4.032, 8.509, 3.276], [1.205, 10.231, 8.316], [1.145, 2.244, 11.21], [9.313, 8.28, 10.948], [9.99, 3.419, 1.212], [7.118, 3.727, 10.342], [8.92, 9.743, 1.336], [1.08, 1.666, 9.253], [8.063, 4.987, 7.324], [12.293, 13.965, 11.075], [10.63, 9.876, 5.626], [12.805, 5.464, 8.35], [5.589, 0.438, 8.834], [8.637, 11.673, 10.444], [13.752, 1.445, 6.252], [5.513, 3.341, 7.283], [13.075, 3.612, 0.043], [5.964, 1.063, 12.598], [12.164, 5.567, 2.833], [7.583, 9.213, 8.058], [12.264, 3.639, 12.249], [1.952, 6.541, 8.236], [10.646, 2.917, 5.37], [2.674, 12.863, 6.903], [14.037, 13.276, 0.44], [1.005, 4.312, 13.694], [10.83, 6.474, 5.725], [8.783, 0.736, 10.752], [0.192, 2.621, 3.146], [4.272, 3.939, 13.306], [11.288, 2.086, 8.631], [6.092, 0.419, 4.721], [4.481, 8.374, 8.765], [6.438, 11.782, 13.85]], "Se": [[3.107, 6.906, 11.703], [0.526, 11.475, 11.651], [7.508, 2.358, 13.454], [12.391, 12.035, 7.476], [11.612, 5.733, 11.843], [3.586, 11.919, 10.299], [9.133, 0.543, 3.275], [7.365, 3.664, 4.188], [8.641, 12.335, 7.12], [9.045, 6.533, 1.363], [0.284, 7.109, 5.047], [7.485, 8.222, 4.36], [10.821, 0.448, 0.219], [5.533, 5.675, 2.484], [4.786, 6.429, 5.961], [11.26, 11.094, 13.258], [3.646, 3.137, 4.251], [1.796, 4.739, 1.62], [4.474, 11.614, 6.764], [4.995, 5.906, 12.67], [3.142, 12.409, 0.106], [5.277, 11.304, 2.917], [0.011, 10.586, 4.625], [0.531, 9.68, 0.177], [9.334, 5.676, 8.981], [8.988, 11.682, 2.399], [6.161, 9.279, 11.524], [0.962, 8.187, 1.934], [12.863, 8.528, 10.339], [2.01, 13.884, 3.753], [2.734, 2.841, 8.347], [2.696, 1.108, 12.281]]}}, "structure_relaxed_by_dft": {"cubic_cell_side_angstrom": 14.115, "positions_angstrom": {"As": [[1.025, 9.244, 10.392], [8.838, 2.814, 11.468], [7.614, 2.947, 8.109], [12.09, 12.806, 1.012], [10.797, 0.126, 9.6], [10.011, 5.042, 2.927], [5.411, 12.071, 8.671], [3.121, 7.873, 7.14], [2.572, 1.633, 2.523], [3.645, 6.365, 3.919], [12.938, 9.84, 6.582], [11.164, 1.873, 2.292], [4.471, 1.172, 7.203], [9.419, 10.49, 8.597], [13.881, 0.824, 4.071], [13.285, 6.292, 10.512], [6.191, 8.0, 2.598], [7.454, 7.826, 9.875], [1.271, 11.571, 1.178], [12.197, 11.775, 11.287], [11.098, 6.93, 7.941], [3.813, 6.425, 9.85], [10.744, 12.095, 5.701], [5.943, 1.937, 3.227], [1.616, 12.416, 9.129], [6.897, 12.918, 1.736], [8.39, 10.157, 12.016], [11.639, 1.25, 6.611], [4.257, 2.871, 12.039], [9.585, 8.513, 2.866], [4.768, 10.689, 0.62], [12.647, 5.142, 5.276], [13.448, 8.242, 3.654], [8.585, 1.422, 5.157]], "S": [[4.25, 8.572, 3.613], [1.244, 10.256, 8.404], [0.997, 2.465, 11.142], [9.401, 8.391, 10.926], [10.004, 3.525, 1.26], [7.033, 3.47, 10.251], [8.721, 9.817, 1.248], [1.134, 1.633, 9.299], [7.976, 5.085, 7.319], [12.479, 13.996, 11.192], [10.815, 9.836, 5.668], [12.775, 5.509, 8.429], [5.909, 0.162, 8.655], [8.577, 11.705, 10.323], [13.841, 1.715, 6.18], [5.55, 3.192, 7.242], [13.057, 4.213, 0.045], [5.734, 1.24, 12.724], [12.317, 5.336, 3.044], [7.683, 9.141, 8.027], [12.184, 3.892, 12.383], [1.855, 6.669, 8.69], [10.612, 2.87, 5.471], [2.368, 13.051, 7.114], [0.093, 13.298, 0.328], [0.682, 5.294, 13.579], [10.878, 6.509, 5.75], [8.959, 0.657, 10.809], [0.586, 2.639, 2.962], [4.243, 4.166, 13.916], [11.484, 2.102, 8.74], [6.343, 0.223, 4.577], [4.499, 8.387, 8.892], [6.432, 11.901, 13.82]], "Se": [[3.204, 7.134, 12.074], [0.535, 11.3, 11.821], [7.455, 2.37, 13.455], [12.612, 12.114, 7.305], [11.278, 5.847, 11.796], [3.656, 12.163, 10.337], [9.334, 0.508, 3.033], [7.53, 3.432, 4.328], [8.782, 12.292, 7.067], [9.305, 6.672, 1.289], [0.359, 6.816, 5.279], [7.758, 8.264, 4.413], [11.247, 0.757, 0.143], [5.61, 5.639, 2.767], [4.476, 6.132, 6.19], [11.261, 11.305, 13.402], [3.863, 2.897, 4.124], [1.572, 5.921, 1.334], [4.062, 11.696, 6.709], [5.044, 6.027, 13.072], [3.165, 12.438, 0.029], [5.354, 11.455, 2.851], [0.171, 10.329, 4.583], [0.537, 9.776, 13.713], [9.281, 5.617, 9.008], [9.075, 11.816, 2.193], [6.223, 9.288, 11.554], [1.1, 8.195, 1.935], [12.817, 8.637, 10.28], [1.922, 13.843, 3.89], [3.002, 2.633, 8.523], [2.379, 1.437, 12.546]]}}, "run_times": ["melt and quench on a learned NEP in LAMMPS, and an anneal on PET-MAD-S 1.6, 6 runs (100 atoms): 770 to 1,305 s each on 4 vCPUs (AMD EPYC, Intel Xeon).", "r²SCAN+rVV10 relaxation in VASP, 6 runs (100 atoms): 629 to 2,276 s each on 16 vCPUs (AMD EPYC, Intel Xeon).", "r²SCAN response to a field in VASP, with no result, 2 runs: 111 to 137 s each on 16 vCPUs (AMD EPYC, Intel Xeon).", "r²SCAN+rVV10 elastic constants in VASP, 6 runs (100 atoms): 761 to 1,337 s each on 16 vCPUs (AMD EPYC, Intel Xeon).", "HSE06 levels in VASP, 4 runs (100 atoms): 229 to 1,795 s each on 16 vCPUs (AMD EPYC, Intel Xeon).", "r²SCAN optical spectrum in VASP, 4 runs (100 atoms): 367 to 949 s each on 16 vCPUs (AMD EPYC, Intel Xeon).", "r²SCAN response to a field in VASP, 2 runs (100 atoms): 1,091 to 1,619 s each on 16 vCPUs (AMD EPYC, Intel Xeon).", "r²SCAN+rVV10 force constants in VASP, 2 runs (100 atoms): 450 to 1,255 s each on 16 vCPUs (AMD EPYC)."]}